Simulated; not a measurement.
{"formula": "Ca2ZnN2", "space_group": "I4/mmm", "property": "point defect", "of": {"defect": "Mn on Zn's site"}, "method": {"name": "r²SCAN supercell at one k-point, searched from several starting structures in PBEsol, corrected for its size, and set against HSE06's band edges", "program": "VASP 6.6.1, with our DFT code for the band edges and the permittivity, and pydefect 0.10.1 for the correction", "known_error": "Twenty-nine levels of Ti to Cu, nearly all in tetrahedral semiconductors, were 0.2 eV from measured ones on average, but both in gaps of over 3.5 eV were 0.8 too high; formation energies were 0.5 eV off for Schottky and Frenkel pairs, nearly all in halides, and a like calculation of neutral oxygen vacancies was 0.8 eV off."}, "caution": "Some of these results are doubtful; see the notes after them.", "values": {"host_band_gap_eV": 1.65, "stable_charges": [1, 0, -1], "further_charges_may_be_stable": true, "transition_levels": [{"charges": "+1/0", "above_valence_band_eV": 0.43, "below_conduction_band_eV": 1.22}, {"charges": "0/-1", "above_valence_band_eV": 1.2, "below_conduction_band_eV": 0.45}], "formation_energy_with_fermi_level_at_valence_band_top_eV": {"+1": 0.5, "0": 0.93, "-1": 2.13, "-2": 4.19}, "formation_energy_with_fermi_level_in_mid_gap_eV": 0.93, "growth_for_these_energies": {"favours_the_defect": "most", "chemical_potentials_from_elements_at_0_K_eV": {"Mn": -0.98, "Zn": -0.13}, "in_equilibrium_with": ["N₂ gas at 1000 K and 1 bar", "solid Ca₄Zn₅₁ from the Materials Project", "solid Ca₃MnN₃ from the Materials Project"]}, "unpaired_electrons": {"+1": 2, "0": 1, "-1": null}, "capture_of_a_carrier": {"charge_before": 1, "captures": "electron", "zero_phonon_line_eV": 1.22, "relaxation_energy_eV": null, "mean_phonon_energy_meV": null, "huang_rhys_factor": null, "classical_barrier_to_nonradiative_capture_eV": null, "emission_peak_if_radiative_eV": null, "emission_width_at_300_K_eV": null}}, "structure": {"cell": {"a": 3.571, "c": 12.503}, "sites": [["Ca", "4e", 0, 0, 0.3369], ["Zn", "2a", 0, 0, 0], ["N", "4e", 0, 0, 0.1456]], "relaxed_in": "r²SCAN", "starting_structure": "a measured one from the Crystallography Open Database"}, "ground_state": {"method": "r²SCAN", "program": "our DFT code", "energy_above_hull_meV_per_atom": 0, "magnetic_order": "none"}, "notes_on_the_results": {"notes": ["Charges from +3 to −3 were calculated, in a supercell of 60 atoms whose images lie 10.1 Å apart. There, at one mean-value k-point, away from Γ, VASP relaxed about 33 defect structures with PBEsol, and then, with r²SCAN, the best at each charge that the defect held. A relaxation stops, often at its first step in the second functional, once it is predicted to gain under 4 meV more in the first or 8 meV in the second, and that gain is counted. One that runs out of steps may have up to 50 meV left. The size correction (after Kumagai and Oba) uses a static permittivity of 14.0 to 14.1 by axis.", "Aligned by the mean electrostatic potential, HSE06's valence-band top lies 0.48 eV below r²SCAN's, and its conduction-band bottom 0.15 eV above r²SCAN's, whose gap is 1.01 eV with the supercell's settings. Unless it is said below, a deep level stays put while those edges move, so its depth changes by that edge's shift.", "At a charge of +1, with two unpaired electrons and 79% of the atoms' spin on one Mn, it has 2 N at 1.74 Å, where Zn had 2 N at 1.82 Å. At a charge of 0, with one unpaired electron and 82% of the atoms' spin on one Mn, it has 2 N at 1.73 Å, where Zn had 2 N at 1.82 Å. At a charge of −1, with four unpaired electrons and 96% of the atoms' spin on one Mn, it has 2 N at 1.88 Å, where Zn had 2 N at 1.82 Å.", "At a charge of +1 the defect can capture an electron from the conduction-band bottom, which frees 1.22 eV. The energy that the atoms then give to phonons is too sensitive to the small forces that were left on the initial structure, so it isn't given, and nor is what follows from it. Any error in HSE06's gap passes into these energies. Transitions within Mn's own d or f shells weren't calculated.", "At a charge of +2 and −2 at least one starting structure didn't settle, or rearranged the whole cell, and is left out. Where Mn has a partly filled d or f shell, its levels are less sure, since r²SCAN misplaces such a shell. At a charge of −1 a state with two unpaired electrons lay lowest in PBEsol, but had some of its charge in a band. So the one that was kept, with four unpaired electrons, may be an excited state, and that charge more stable than it seems. At a charge of −2 a state with one unpaired electron lay lowest in PBEsol, but had some of its charge in a band. So the one that was kept, with three unpaired electrons, may be an excited state, and that charge more stable than it seems.", "N₂ is taken as no richer than at 1000 K and 1 bar, and all else is at 0 K. Elemental Mn is taken as antiferromagnetic, body-centred cubic δ-Mn. That came out below α-Mn, the real form at room temperature, in the collinear magnetic orders that we calculated.", "At a charge of −2, where it isn't stable, the last carriers may be the band's own, which only so small a cell holds near the defect. The level (+1/0) lies inside r²SCAN's own valence band, and would leave the gap if it moved with that edge to HSE06's. Only the nearest neighbours are listed, so longer bonds may be left out.", "The highest spin of this Mn was run too, and in r²SCAN it lies higher than the state that is given, by 0.32 eV at 0. Another functional may put it lower.", "The remaining notes are on the crystal's structure and ground state.", "At its size, the gap in r²SCAN is typically 20 to 40% too narrow, by our tests, and can be under half the real one."]}, "run_times": {"this_property": ["Our DFT code, r²SCAN single point (5 atoms, 147 k-points): 5 s on 4 vCPUs (AMD EPYC).", "Our DFT code, HSE06 single point with band energies (5 atoms, 243 k-points, bands at 4 k-points): 34 s on 16 vCPUs (AMD EPYC).", "Our DFT code, r²SCAN single point with band energies (5 atoms, 243 k-points, bands at 4 k-points): 5 s on 4 vCPUs (AMD EPYC).", "Our DFT code, r²SCAN DFPT Γ-point phonons, permittivity and Born charges with their ground state (5 atoms, 288 k-points, further k-points of its own for the field's response): 30 s on 4 vCPUs (Intel Xeon 6975P-C).", "pydefect, finite-size charge corrections, 33 runs: 2 to 3 s each on 4 vCPUs, summing to 76 s.", "Its runs, timed or not, include those on the perfect crystal, and any on an element, but not those behind its hull of competing phases."]}}